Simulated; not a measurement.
{"title": "On β-PbF₂(111), one Pb atom takes 1 hfac in exchange for the surface's halide", "sort": "ligand exchange", "process": "A model of a step in thermal atomic layer etching. Materials and reagents are varied systematically, so this pair needn't be a known or workable etch.", "surface": "β-PbF₂(111). The reacting atom is one of the top Pb atoms, chosen for its low coordination. It starts with 7 F as neighbours, of which no F is terminal.", "notation": "Each energy is that of its equation's right side less the left, so it's negative where energy is released. What isn't in square brackets is a gas. hfac is hexafluoroacetylacetonate.", "series": [{"series": "On fluorides and fluorinated surfaces, a metal atom takes 1 hfac in exchange for the surface's halide", "what_changes": "the surface", "here": "β-PbF₂(111)"}, {"series": "On the (111) face of a fluorite difluoride, a metal atom takes 1 hfac in exchange for the surface's halide", "what_changes": "the compound", "here": "PbF₂"}, {"series": "On β-PbF₂(111), one Pb atom takes 1 of an anionic ligand in exchange for the surface's halide", "what_changes": "the ligand", "here": "hfac"}, {"series": "On β-PbF₂(111), one Pb atom takes one hfac after another", "what_changes": "their number", "here": 1}], "method": {"slab": "The slab was cut from the crystal, at r²SCAN+rVV10's lattice, as a stoichiometric and nonpolar one whose ending the learned potential PET-MAD chose. Both its sides were relaxed in r²SCAN+rVV10 before its lowest atoms were held. For this record DFT relaxed all but the 18 held atoms of the slab's 81 (Pb₂₇F₅₄), in a periodic cell of 12.50 by 12.50 Å at 60° (1.35 nm²) that is 27.5 Å high.", "dft": "Plane-wave PAW DFT in our DFT code, with a cutoff of 570 eV (around which the plane waves fade out), the Γ point alone, Gaussian smearing of 0.02 eV and a dipole correction. Each gas is one molecule in a box, at the same cutoff. Structures were converged on r²SCAN+rVV10's own forces, to 0.03 eV/Å unless a doubt says otherwise, by our optimiser, in which a learned potential only chooses the next point. Each energy is then a single point with a search for lower electronic states, magnetic ones included. The values in HSE06-D3(BJ), rev-vdW-DF2, RPBE and ωB97M-V are such single points on r²SCAN+rVV10's structures, and not those methods' own minima or saddles. RPBE has no dispersion term, so can put a state that dispersion binds, as it does a large adsorbed molecule, far too high.", "search": "Each changed surface was searched with the potential PET-MAD-S 1.6, learned from r²SCAN without spin, with D3(BJ) added, in 192 to 528 relaxations from random starts, short hot dynamics, ligands placed anew and hops of anions. Only forms in which every ligand is whole and bonded to the reacting atom, and no other metal atom has moved by over 1.6 Å, were counted. Those counts include a deeper search, from new starts and with more moves of anions, for the surface without its Pb atom and 2 F. The vacancy was also searched without the limit on moves, which gained 0.1 eV at most. Molecules' shapes and spins were searched with the learned potential OrbMol-v2. DFT relaxed the lowest one or few of each, and its own lowest is given. A lower form may exist.", "crystal": "The bulk crystal is PbF₂ in the space group Fm-3m, relaxed in r²SCAN+rVV10, with a 6×6×6 mesh of k-points."}, "known_errors": ["This sort missed our check against the temperatures at which chlorosilanes and TiCl₄ begin to etch fluoride powders, which tests only an order. Over 17 cases, the energy of an atom's whole removal from one flat face in r²SCAN+rVV10 put 28 of 38 like pairs (74%) in the measured order, where the mark was 75% and chance gives 50%. Those cases rest on seven slabs, and no other ligand or sort of surface was tested.", "A search with twice the effort and another seed led DFT to a form of one of the changed surfaces over 0.1 eV lower in 11 of 46 repeated cases (by up to 1.33 eV). Those repeats were made without any deeper search. On halides, slabs with 1.5 to 2.1 times the atoms changed 12 cases' energies by 0.076 eV on average (2.1% of their mean size), and by at most 0.22. VASP, on the same structures and where it found the same total moments, changed 26 cases' energies by 0.035 eV on average (1.3% of their mean size), and by at most 0.18. A finer k-mesh changed 24 cases' energies by 0.007 eV on average (0.2% of their mean size), and by at most 0.08.", "With two or more ligands on the atom, one search alone can miss a far lower form. ", "Molecules and crystals passed our check of the changes between like cases, against measured or tabulated enthalpies, which include the vibrations that these energies lack. r²SCAN+rVV10's mean errors, with their shares of the enthalpies' mean size, were 0.17 eV (5%) for 19 sublimations of halides, 0.10 eV (9%) for 13 gaseous dimers and adducts, 0.31 eV (33%) for 9 gas reactions that each exchange two to four F for Cl (half of it from InF₃ alone) and 0.33 eV (35%) for 4 reactions that form gaseous acetylacetonates. In the first two groups its values mostly lie above the enthalpies. On r²SCAN+rVV10's structures the four shares were 4, 8, 50 and 52% in HSE06-D3(BJ); 11, 10, 39 and 46% in rev-vdW-DF2; 43, 42, 41 and 53% in RPBE; 4, 5, 35 and 24% in ωB97M-V.", "Energies are electronic ones, extrapolated to no smearing, with no zero-point, thermal or entropy terms and no spin–orbit coupling. They hold for this slab and coverage, and the slab's size wasn't varied for this case.", "These are differences between minima. No barrier was calculated, nor any decomposition of the ligands, and each gas is the one written molecule, though some would condense or form larger ones."], "doubts": ["Some of these results are doubtful; see the notes after them."], "values": [{"quantity": "energy to take up the last ligand from its acid", "definition": "[the starting surface] + Hhfac → [the surface with 1 hfac on its Pb atom and 1 F fewer] + HF", "eV": {"r²SCAN+rVV10": -0.63, "HSE06-D3(BJ)": -0.32, "rev-vdW-DF2": 0.05, "RPBE": 1.38, "ωB97M-V": -0.66}, "agreement": "The 4 methods with dispersion disagree on the sign, and span 0.71 eV, or 113% of r²SCAN+rVV10's value. RPBE, without dispersion, has the opposite sign to r²SCAN+rVV10."}, {"quantity": "energy for the atom to leave with its ligands", "definition": "[the surface with 1 hfac on its Pb atom and 1 F fewer] → [the surface without its Pb atom and 2 F] + PbF(hfac)", "eV": {"r²SCAN+rVV10": 2.96, "HSE06-D3(BJ)": 3.02, "rev-vdW-DF2": 2.85, "RPBE": 1.31, "ωB97M-V": 3.04}, "agreement": "The 4 methods with dispersion agree on the sign, and span 0.19 eV, or 6% of r²SCAN+rVV10's value. RPBE, without dispersion, has the same sign as r²SCAN+rVV10."}, {"quantity": "energy for the atom to leave as its plain halide", "definition": "[the starting surface] → [the surface without its Pb atom and 2 F] + PbF₂", "eV": {"r²SCAN+rVV10": 2.88, "HSE06-D3(BJ)": 3.24, "rev-vdW-DF2": 3.33, "RPBE": 2.96, "ωB97M-V": 2.92}, "agreement": "The 4 methods with dispersion agree on the sign, and span 0.45 eV, or 16% of r²SCAN+rVV10's value. RPBE, without dispersion, has the same sign as r²SCAN+rVV10."}, {"quantity": "energy of the whole removal from this site", "definition": "[the starting surface] + Hhfac → [the surface without its Pb atom and 2 F] + PbF(hfac) + HF", "eV": {"r²SCAN+rVV10": 2.32, "HSE06-D3(BJ)": 2.7, "rev-vdW-DF2": 2.9, "RPBE": 2.69, "ωB97M-V": 2.37}, "agreement": "The 4 methods with dispersion agree on the sign, and span 0.58 eV, or 25% of r²SCAN+rVV10's value. RPBE, without dispersion, has the same sign as r²SCAN+rVV10."}, {"quantity": "energy of the whole removal from the bulk crystal", "definition": "[one Pb atom's share of the bulk crystal] + Hhfac → PbF(hfac) + HF", "eV": {"r²SCAN+rVV10": 2.06, "HSE06-D3(BJ)": 1.96, "rev-vdW-DF2": 1.88, "RPBE": 1.16, "ωB97M-V": 2.0}, "agreement": "The 4 methods with dispersion agree on the sign, and span 0.18 eV, or 9% of r²SCAN+rVV10's value. RPBE, without dispersion, has the same sign as r²SCAN+rVV10."}], "notes": ["With 1 hfac, 3 of the surface's own F have gone to new sites, and that state's energy includes this, on which the methods can differ much."], "states": {"about": "All of these are r²SCAN+rVV10's, unless a key names another method. An atom's number is its place in the cell, and a bonded neighbour is any atom within about 1.3 times the sum of the covalent radii. A slab's gap and edges are those of the whole thin slab at its k-points, surface states and underside included, so they aren't the material's own. Where a molecule has no bound empty level, its LUMO is a state of its box. The dipole is the whole cell's, and is positive where its positive end is on top. Numbers differ from state to state. Positions are those of the reacting atom, its ligands and their bonded neighbours, or of the atoms around a vacancy, with the vacuum along +z.", "each": [{"state": "the starting surface", "formula": "Pb₂₇F₅₄", "bonded_neighbours_Å": {"Pb26": "F46 2.46, F64 2.48, F66 2.49, F72 2.50, F51 2.57, F37 2.57, F59 2.57"}, "bonds_that_tie_it_to_the_surface_Å": {"Pb26": [2.46, 2.48, 2.49, 2.5, 2.57, 2.57, 2.57]}, "bader_charges_e": {"Pb26": 1.61}, "gap_eV": {"r²SCAN+rVV10": 4.77, "HSE06-D3(BJ)": 5.63}, "band_edges_from_the_vacuum_eV": {"r²SCAN+rVV10": {"highest_filled": -6.68, "lowest_empty": -1.91}, "HSE06-D3(BJ)": {"highest_filled": -7.22, "lowest_empty": -1.59}}, "dipole_e_Å": 0.02, "positions_Å": "Pb26 4.16 7.22 13.39; F37 2.08 8.42 12.50; F46 4.16 7.21 10.93; F51 6.25 8.42 12.49; F59 4.17 4.81 12.49; F64 4.16 9.62 14.04; F66 2.08 6.01 14.03; F72 6.25 6.01 14.04"}, {"state": "the surface with 1 hfac on its Pb atom and 1 F fewer", "formula": "Pb₂₇C₅HO₂F₅₉", "other_starts_relaxed_by_dft_lie_higher_by_eV": [0.12, 0.51], "bonded_neighbours_Å": {"Pb26": "F71 2.41, F46 2.41, F66 2.44, F51 2.54, F37 2.58, F59 2.60"}, "bonds_that_tie_it_to_the_surface_Å": {"Pb26": [2.41, 2.41, 2.44, 2.54, 2.58, 2.6]}, "ligands'_bonds_to_metal_atoms_Å": ["hfac: O81–Pb26 2.76"], "rise_from_its_starting_place_Å": -0.06, "bader_charges_e": {"Pb26": 1.61, "O81": -1.22, "O93": -1.22, "sum over the ligands": -0.9}, "gap_eV": {"r²SCAN+rVV10": 3.19, "HSE06-D3(BJ)": 4.12}, "band_edges_from_the_vacuum_eV": {"r²SCAN+rVV10": {"highest_filled": -6.52, "lowest_empty": -3.33}, "HSE06-D3(BJ)": {"highest_filled": -7.06, "lowest_empty": -2.94}}, "dipole_e_Å": 0.14, "positions_Å": "Pb26 4.19 7.16 13.33; F37 2.09 8.46 12.56; F46 4.17 7.13 10.92; F51 6.24 8.44 12.55; F59 4.17 4.68 12.56; F66 2.17 5.91 13.91; F71 6.15 5.92 13.95; O81 4.44 9.36 14.98; C82 3.79 9.59 16.02; C83 3.13 8.36 16.68; F84 3.88 7.26 16.49; F85 1.94 8.13 16.09; F86 2.92 8.50 17.99; C87 3.49 10.83 16.60; C88 3.82 12.04 15.98; C89 3.26 13.33 16.61; F90 2.75 13.18 17.83; F91 4.19 14.29 16.66; F92 2.25 13.80 15.81; O93 4.45 12.23 14.92; H94 2.93 10.86 17.52"}, {"state": "Hhfac", "formula": "C₅H₂O₂F₆", "bonded_neighbours_Å": {"H1": "O14 1.01"}, "bader_charges_e": {"H1": 0.65, "O14": -1.16}}, {"state": "HF", "formula": "HF", "bonded_neighbours_Å": {"H1": "F2 0.92"}, "bader_charges_e": {"H1": 0.72, "F2": -0.72}}, {"state": "the surface without its Pb atom and 2 F", "formula": "Pb₂₆F₅₂", "other_starts_relaxed_by_dft_lie_higher_by_eV": [0.0, 0.25, 0.3, 0.65], "bonded_neighbours_Å": {"F50": "Pb20 2.33, Pb26 2.54, Pb12 2.54", "F45": "Pb12 2.37, Pb16 2.39, Pb5 2.52", "F58": "Pb25 2.28, Pb16 2.54, Pb19 2.54", "F63": "Pb26 2.42, Pb24 2.44", "Pb12": "F45 2.37, F35 2.44, F46 2.49, F50 2.54, F53 2.55, F48 2.58", "Pb26": "F53 2.32, F63 2.42, F42 2.43, F28 2.47, F50 2.54", "Pb16": "F45 2.39, F47 2.47, F58 2.54, F33 2.54, F48 2.55, F57 2.61", "Pb19": "F60 2.29, F57 2.37, F69 2.42, F62 2.50, F67 2.51, F58 2.54"}, "gap_eV": {"r²SCAN+rVV10": 4.49, "HSE06-D3(BJ)": 5.12}, "dipole_e_Å": 0.52, "positions_Å": "Pb12 6.17 8.35 10.04; Pb16 4.12 4.87 10.03; Pb19 6.11 3.58 13.36; Pb26 6.07 10.81 13.14; F45 4.17 7.19 10.60; F50 6.45 8.37 12.56; F58 3.92 4.55 12.54; F63 3.94 10.31 12.09"}, {"state": "PbF(hfac)", "formula": "PbC₅HO₂F₇", "bonded_neighbours_Å": {"Pb1": "F2 2.05, O3 2.29, O15 2.29"}, "bader_charges_e": {"Pb1": 1.43, "F2": -0.72, "O3": -1.19, "O15": -1.19}, "homo_lumo_gap_eV": {"r²SCAN+rVV10": 3.5, "HSE06-D3(BJ)": 4.34}, "positions_Å": "Pb1 11.27 6.72 8.29; F2 11.72 8.72 8.36; O3 9.17 7.32 7.59; C4 8.32 7.96 8.26; C5 7.16 8.49 7.40; F6 6.31 9.26 8.09; F7 7.63 9.20 6.38; F8 6.47 7.45 6.90; C9 8.29 8.20 9.63; C10 9.21 7.67 10.54; C11 8.97 7.91 12.04; F12 10.05 8.46 12.60; F13 8.74 6.73 12.64; F14 7.93 8.70 12.29; O15 10.23 6.98 10.31; H16 7.47 8.78 10.02"}, {"state": "PbF₂", "formula": "PbF₂", "bonded_neighbours_Å": {"Pb1": "F2 2.04, F3 2.04"}, "bader_charges_e": {"Pb1": 1.42, "F3": -0.71}}]}, "notes_on_the_results": {"doubts": ["With a first anionic ligand this site rebuilds locally, which in three cases gained only 0.1 to 0.2 eV in r²SCAN+rVV10. The other methods probably differ mostly over that, and not over the exchange. The vacancy rebuilds likewise.", "Against the bulk crystal the vacancy costs 0.27 eV in r²SCAN+rVV10 but 0.74 in HSE06-D3(BJ), so its form may be peculiar to the former."]}, "run_times": ["r²SCAN+rVV10 relaxation in our DFT code, with the learned potential PET-MAD choosing the steps, 14 runs (78 to 94 atoms): 27 to 425 s each on 16 vCPUs (AMD EPYC, Intel Xeon).", "r²SCAN+rVV10 single point in our DFT code, with a search for lower electronic states, 14 runs (78 to 94 atoms): 44 to 251 s each on 16 vCPUs (AMD EPYC, Intel Xeon, Intel Xeon Platinum 8488C).", "search for low forms with the learned potential PET-MAD and D3(BJ), 5 runs (78 to 94 atoms): 880 to 4,477 s each on 16 vCPUs (AMD EPYC, Intel Xeon).", "search for low forms with the learned potential PET-MAD and D3(BJ) (81 atoms): 1,565 s on 32 vCPUs (AMD EPYC).", "rev-vdW-DF2 single point in our DFT code, with a search for lower electronic states, 4 runs (78 to 94 atoms): 28 to 100 s each on 16 vCPUs (AMD EPYC, Intel Xeon, Intel Xeon Platinum 8488C).", "RPBE single point in our DFT code, with a search for lower electronic states, 4 runs (78 to 94 atoms): 20 to 96 s each on 16 vCPUs (AMD EPYC, Intel Xeon).", "HSE06-D3(BJ) single point in our DFT code, with a search for lower electronic states (81 atoms): 15 s on one H200.", "ωB97M-V single point in our DFT code, with a search for lower electronic states (81 atoms): 24 s on one H200.", "HSE06-D3(BJ) single point in our DFT code, with a search for lower electronic states, 3 runs (78 to 94 atoms): 215 to 317 s each on 16 vCPUs (AMD EPYC, Intel Xeon).", "ωB97M-V single point in our DFT code, with a search for lower electronic states, 3 runs (78 to 94 atoms): 527 to 793 s each on 16 vCPUs (AMD EPYC).", "search for a molecule's low forms with the learned potential OrbMol-v2, 4 runs (2 to 16 atoms): 13 to 96 s each on 8 vCPUs (AMD EPYC).", "r²SCAN+rVV10 relaxation of a molecule in our DFT code, with the learned potential OrbMol-v2 choosing the steps, 4 runs (2 to 16 atoms): 12 to 77 s each on 16 vCPUs (AMD EPYC, Intel Xeon).", "r²SCAN+rVV10 single point of a molecule in our DFT code, with a search for lower electronic states, 2 runs (15 to 16 atoms): 29 to 66 s each on 16 vCPUs (AMD EPYC, Intel Xeon).", "rev-vdW-DF2 single point of a molecule in our DFT code, with a search for lower electronic states, 2 runs (15 to 16 atoms): 20 to 22 s each on 16 vCPUs (AMD EPYC).", "RPBE single point of a molecule in our DFT code, with a search for lower electronic states, 2 runs (15 to 16 atoms): 13 to 31 s each on 16 vCPUs (AMD EPYC, Intel Xeon).", "HSE06-D3(BJ) single point of a molecule in our DFT code, with a search for lower electronic states (15 atoms): 19 s on one H200.", "ωB97M-V single point of a molecule in our DFT code, with a search for lower electronic states (15 atoms): 22 s on one H200.", "r²SCAN+rVV10 single point of a molecule in our DFT code, with a search for lower electronic states, 2 runs (2 to 3 atoms): 32 to 44 s each on 8 vCPUs (AMD EPYC).", "rev-vdW-DF2 single point of a molecule in our DFT code, with a search for lower electronic states, 2 runs (2 to 3 atoms): 18 to 24 s each on 8 vCPUs (AMD EPYC).", "RPBE single point of a molecule in our DFT code, with a search for lower electronic states, 2 runs (2 to 3 atoms): 9 to 12 s each on 8 vCPUs (AMD EPYC).", "HSE06-D3(BJ) single point of a molecule in our DFT code, with a search for lower electronic states, 2 runs (2 to 3 atoms): 19 to 27 s each on 8 vCPUs (AMD EPYC).", "ωB97M-V single point of a molecule in our DFT code, with a search for lower electronic states, 2 runs (2 to 3 atoms): 59 to 66 s each on 8 vCPUs (AMD EPYC).", "HSE06-D3(BJ) single point of a molecule in our DFT code, with a search for lower electronic states (16 atoms): 46 s on 16 vCPUs (AMD EPYC).", "ωB97M-V single point of a molecule in our DFT code, with a search for lower electronic states (16 atoms): 536 s on 16 vCPUs (Intel Xeon).", "r²SCAN+rVV10 single point of the bulk crystal in our DFT code, with a search for lower electronic states (3 atoms): 4 s on 16 vCPUs (AMD EPYC).", "rev-vdW-DF2 single point of the bulk crystal in our DFT code, with a search for lower electronic states (3 atoms): 3 s on 16 vCPUs (AMD EPYC).", "RPBE single point of the bulk crystal in our DFT code, with a search for lower electronic states (3 atoms): 3 s on 16 vCPUs (AMD EPYC).", "HSE06-D3(BJ) single point of the bulk crystal in our DFT code, with a search for lower electronic states (3 atoms): 36 s on 16 vCPUs (AMD EPYC).", "ωB97M-V single point of the bulk crystal in our DFT code, with a search for lower electronic states (3 atoms): 15 s on one H200."]}